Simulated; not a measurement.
{"formula": "LuUF6", "space_group": "Fm-3m", "property": "Bader charges", "method": {"name": "r²SCAN+U (U = 1 eV on uranium), with Bader's analysis of the density", "program": "our DFT code", "known_error": "In our tests on over 100 crystals, our DFT code's and VASP's mean charges of an element differed by 0.01 e in the median, and by about 0.3 e at most, in perchlorates, where our DFT code's match a calculation with all the electrons."}, "notes": ["A Bader charge is not an oxidation state: in a salt it's usually smaller, and in an alloy it also counts how the atoms share the space.", "Our own script averages the atoms' charges, and gives any maximum of the density on a bond between two like atoms of a non-metal or metalloid to those atoms.", "The values leave out spin–orbit coupling.", "The remaining notes are on the crystal's structure and ground state.", "The ground state's moments on uranium are the spins alone, without the orbital moments that spin–orbit coupling brings. The real moments on uranium, and their order, may be quite different, or they may vanish.", "In our tests on UO₂, CeO₂ and CeF₃, the gap in r²SCAN+U was about 1 to 3 eV too narrow (against the measured gaps in Chen and Kaltsoyannis, J. Phys. Chem. C 126, 11426, 2022; Lukens et al., Chemical Science, 2023; and Itoh et al., Journal of Luminescence, 2009).", "With spin–orbit coupling a gap in r²SCAN+U is usually too narrow, so it needn't be nearer the real one than the gap without.", "r²SCAN+U can choose the wrong magnetic order, or give one to a crystal that really has none."], "caution": "The crystal's structure or ground state is in some doubt; see the notes after the results.", "structure": {"cell": {"a": 8.937}, "sites": [["Lu", "4a", 0, 0, 0], ["U", "4b", 0.5, 0.5, 0.5], ["F", "24e", 0.2388, 0, 0]], "relaxed_in": "r²SCAN+U (U = 1 eV on uranium)", "starting_structure": "a calculated one from the Alexandria database"}, "values": {"mean_charges_e": {"Lu": 2.38, "U": 2.43, "F": -0.8}, "mean_basin_volumes_Å3": {"Lu": 12.0, "U": 21.1, "F": 18.3}}, "ground_state": {"method": "r²SCAN+U", "program": "our DFT code", "energy_above_hull_meV_per_atom": 137, "magnetic_order": "ferromagnetic", "kind_of_order_is_decided_in_this_method": false}, "notes_on_the_results": {"notes": ["The basins leave out 20% of the cell, where the density is under 0.001 electrons per bohr³.", "The remaining notes are on the crystal's structure and ground state.", "The magnetic order is undecided, since the lowest states are too close to rank with confidence.", "The gap depends on the order: in r²SCAN+U and on the same k-points, another state, with opposed spins and no net moment, has a gap that is 0.07 eV wider."]}, "run_times": {"this_property": ["Our DFT code, r²SCAN+U single point with Bader charges (8 atoms, 6×6×6 k-mesh, spin-polarised): 33 s on 4 vCPUs (Intel Xeon)."]}}